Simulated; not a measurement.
{"material": "amorphous Si₄₄Al₂₇B₂₁P₈ oxide", "family": "silicate glasses and oxynitrides", "design": {"base": "Si", "second": "Al", "second_percent": 27, "third": "B", "third_percent": 21, "fourth": "P", "fourth_percent": 8, "nitrogen": 0}, "nominal_atomic_percent": {"Al": 9.64, "B": 7.5, "O": 64.29, "P": 2.86, "Si": 15.71}, "method": "One cell of this glass, which learned potentials quenched from the melt and DFT then relaxed. One cell's values scatter about the glass's. Springs kept the hot anions from pairing. So fast a quench leaves more disorder than a real glass has, and the composition may really crystallise or unmix. VASP then calculated the cells in r²SCAN+rVV10 at one k-point, without spin. A cell counts as relaxed if no force is over 0.15 eV/Å. A learned potential proposes how the ions follow a strain or a field, and directions in which it slides are pinned. That can leave one cell's modulus a fifth too high. The moduli are Voigt's averages, an upper bound. Neighbours are counted within 1.32 times the cation's usual distance to its three nearest anions, and their means are over the cations. The mean bond length averages each kind of bond's median. The formation energy is from the elements' crystals and molecules, whose runs had their own cutoff and k-meshes, with no correction. The electrons' responses are plain r²SCAN's. The spectrum is of independent electrons on a finer mesh, with the empty bands raised by HSE06's shift. Tauc's line is fitted where α is 30,000 to 200,000 per cm, and no gap is given where it ends well below the cells' lowest transitions. The index is at 633 nm, from ε∞ in a finite field, with that spectrum's dispersion.", "check_against_measurements": {"summary": "Against measurements on dense films and bulk glasses of oxides and oxynitrides, this method's mean error, and its root-mean-square error in a change, were: density 1% low and 5% (45 cases); Young's modulus 18% low and 21% (29 cases); index 1% high and 3% (34 cases); dielectric constant κ 3% low and 37% (76 cases); Tauc gap 13% low and 23% (31 cases, and 1 with no value). Over amorphous materials of all sorts, they were 1% high and 2% for 50 bond lengths, and 1% high and 13% for 53 coordination numbers. No formation energy or thermal conductivity was compared.", "properties": {"density": {"bar": "met", "least_change_taken_as_resolved": "12%"}, "Young's modulus": {"bar": "missed, with an error in a change of 21% (23% among films), against a bar of 11% and 64% for predicting no change", "least_change_taken_as_resolved": "26%"}, "refractive index": {"bar": "missed, with an error in a change of 4.1% among films, against a bar of 3.5% and 19% for predicting no change", "least_change_taken_as_resolved": "7%"}, "dielectric constant κ": {"bar": "missed, with an error in a change of 37% (45% among films), against a bar of 15% and 90% for predicting no change", "least_change_taken_as_resolved": "57%"}, "Tauc gap": {"bar": "missed, with an error in a change of 23%, against a bar of 9% and 39% for predicting no change", "least_change_taken_as_resolved": "26%"}, "mean bond length": {"bar": "missed, with an error in a change of 2.7% among films, against a bar of 2% and 22% for predicting no change", "least_change_taken_as_resolved": "4%"}, "mean coordination number": {"bar": "missed, with an error in a change of 13% (15% among films), against a bar of 10% and 69% for predicting no change", "least_change_taken_as_resolved": "17%"}}}, "caution": "Some of these results are doubtful; see the notes after them.", "atoms_in_the_cell": {"Al": 9, "B": 8, "O": 63, "P": 3, "Si": 15}, "density_g_per_cm3": 2.423, "youngs_modulus_gpa": 63.448, "mean_coordination": 3.857, "mean_bond_length_angstrom": 1.618, "formation_energy_ev_per_atom": -2.862, "static_dielectric_constant": 4.626, "refractive_index": 1.525, "tauc_gap_ev": 7.52, "bulk_modulus_gpa": 46.132, "shear_modulus_gpa": 24.964, "electronic_dielectric_constant": 2.299, "hse06_gap_between_levels_at_gamma_ev": 6.557, "failures": [], "structure_from_the_learned_potential": {"cubic_cell_side_angstrom": 10.812, "positions_angstrom": {"Al": [[1.166, 6.288, 4.852], [2.547, 5.94, 7.306], [1.291, 0.4, 7.437], [1.914, 4.471, 0.84], [1.708, 3.402, 6.382], [9.676, 8.359, 3.618], [3.293, 1.517, 5.326], [9.339, 10.577, 6.29], [0.328, 5.85, 9.436]], "B": [[4.604, 0.915, 8.695], [7.343, 5.861, 0.903], [7.924, 3.358, 6.577], [8.502, 2.36, 1.408], [9.933, 9.271, 10.573], [3.415, 7.09, 3.491], [10.321, 3.341, 10.561], [6.879, 8.306, 4.776]], "O": [[2.53, 0.259, 0.626], [1.521, 10.004, 6.121], [0.34, 4.471, 10.615], [4.398, 7.034, 9.902], [3.958, 10.787, 4.962], [4.877, 4.54, 9.084], [10.803, 3.531, 6.635], [4.338, 10.154, 2.417], [2.606, 4.148, 7.948], [6.565, 5.734, 10.633], [4.076, 2.1, 8.85], [6.945, 5.863, 2.179], [10.324, 0.812, 7.461], [5.056, 4.104, 1.808], [4.545, 6.603, 2.837], [1.988, 6.486, 8.991], [8.402, 4.621, 6.477], [6.012, 9.208, 4.264], [8.157, 8.168, 4.447], [2.881, 3.553, 10.574], [9.33, 0.642, 4.839], [2.286, 6.393, 3.543], [2.038, 5.106, 5.854], [8.302, 2.545, 7.613], [7.053, 2.849, 5.689], [2.287, 1.674, 6.84], [8.527, 0.776, 9.432], [9.581, 2.992, 0.814], [4.464, 2.765, 5.51], [5.982, 2.239, 3.384], [10.169, 8.992, 6.512], [2.449, 6.112, 0.711], [10.326, 5.726, 7.966], [5.774, 4.711, 4.26], [2.973, 1.554, 2.799], [1.447, 3.692, 2.279], [8.654, 1.401, 2.339], [1.529, 7.479, 6.466], [6.354, 7.372, 5.782], [4.904, 1.527, 1.051], [4.329, 10.542, 9.415], [6.271, 6.603, 8.157], [10.05, 7.094, 2.401], [7.246, 2.828, 1.095], [1.623, 10.576, 8.966], [0.235, 9.839, 0.23], [10.774, 7.029, 10.709], [5.099, 8.728, 7.464], [5.587, 0.57, 7.772], [8.69, 6.026, 0.592], [1.925, 2.623, 4.702], [9.06, 8.553, 0.645], [6.801, 9.477, 9.402], [0.336, 1.373, 3.005], [7.971, 10.163, 7.246], [4.173, 6.534, 6.851], [9.809, 9.885, 2.867], [3.525, 8.318, 4.112], [0.472, 8.219, 4.485], [10.359, 2.664, 9.383], [2.475, 8.611, 10.569], [9.5, 9.26, 9.285], [10.354, 5.818, 5.247]], "P": [[5.467, 7.29, 7.012], [0.745, 8.701, 5.95], [9.678, 7.16, 0.943]], "Si": [[5.797, 3.14, 4.74], [5.533, 9.902, 8.498], [8.193, 10.105, 8.829], [5.504, 5.33, 2.795], [9.744, 0.606, 3.279], [3.559, 3.572, 9.151], [2.83, 7.083, 10.335], [3.69, 0.626, 1.677], [5.793, 2.633, 1.825], [10.004, 4.94, 6.561], [9.39, 1.77, 8.463], [5.503, 5.94, 9.481], [1.588, 2.367, 3.138], [1.763, 10.057, 10.452], [4.456, 9.646, 3.968]]}}, "structure_relaxed_by_dft": {"cubic_cell_side_angstrom": 10.826, "positions_angstrom": {"Al": [[1.157, 6.308, 4.868], [2.554, 5.952, 7.307], [1.29, 0.407, 7.451], [1.918, 4.472, 0.834], [1.711, 3.417, 6.383], [9.695, 8.374, 3.629], [3.307, 1.523, 5.353], [9.354, 10.579, 6.305], [0.343, 5.856, 9.456]], "B": [[4.607, 0.922, 8.693], [7.35, 5.881, 0.906], [7.939, 3.356, 6.574], [8.518, 2.364, 1.423], [9.946, 9.281, 10.592], [3.406, 7.104, 3.493], [10.328, 3.34, 10.571], [6.89, 8.331, 4.787]], "O": [[2.537, 0.247, 0.631], [1.523, 10.009, 6.151], [0.345, 4.469, 10.624], [4.409, 7.049, 9.913], [3.95, 10.805, 4.969], [4.878, 4.554, 9.096], [10.816, 3.539, 6.637], [4.347, 10.173, 2.424], [2.61, 4.156, 7.944], [6.59, 5.748, 10.635], [4.087, 2.11, 8.847], [6.932, 5.885, 2.179], [10.337, 0.801, 7.474], [5.055, 4.113, 1.798], [4.535, 6.609, 2.839], [1.998, 6.488, 8.997], [8.413, 4.626, 6.511], [6.016, 9.234, 4.282], [8.171, 8.195, 4.456], [2.873, 3.554, 10.572], [9.37, 0.625, 4.854], [2.266, 6.417, 3.549], [2.03, 5.121, 5.858], [8.308, 2.523, 7.601], [7.088, 2.862, 5.656], [2.281, 1.684, 6.851], [8.535, 0.767, 9.436], [9.589, 2.988, 0.807], [4.485, 2.761, 5.54], [5.964, 2.242, 3.381], [10.188, 8.998, 6.537], [2.462, 6.109, 0.7], [10.345, 5.731, 7.99], [5.761, 4.713, 4.258], [2.982, 1.561, 2.794], [1.456, 3.696, 2.277], [8.681, 1.405, 2.359], [1.529, 7.487, 6.484], [6.354, 7.395, 5.794], [4.909, 1.528, 1.042], [4.324, 10.555, 9.417], [6.272, 6.618, 8.16], [10.077, 7.111, 2.411], [7.255, 2.822, 1.107], [1.621, 10.602, 8.98], [0.233, 9.855, 0.228], [10.797, 7.022, 10.739], [5.099, 8.737, 7.475], [5.594, 0.567, 7.767], [8.707, 6.039, 0.621], [1.951, 2.634, 4.71], [9.078, 8.55, 0.651], [6.803, 9.491, 9.411], [0.352, 1.377, 3.03], [7.985, 10.159, 7.255], [4.177, 6.548, 6.852], [9.847, 9.897, 2.868], [3.531, 8.334, 4.118], [0.471, 8.233, 4.512], [10.358, 2.667, 9.387], [2.465, 8.617, 10.565], [9.506, 9.259, 9.304], [10.361, 5.834, 5.266]], "P": [[5.468, 7.301, 7.019], [0.746, 8.711, 5.973], [9.7, 7.166, 0.954]], "Si": [[5.804, 3.141, 4.743], [5.534, 9.916, 8.507], [8.203, 10.105, 8.841], [5.5, 5.339, 2.794], [9.772, 0.605, 3.287], [3.563, 3.579, 9.151], [2.838, 7.091, 10.341], [3.699, 0.627, 1.677], [5.793, 2.639, 1.819], [10.015, 4.953, 6.583], [9.396, 1.765, 8.466], [5.517, 5.951, 9.495], [1.604, 2.374, 3.146], [1.763, 10.069, 10.465], [4.46, 9.665, 3.977]]}}, "notes_on_the_results": {"known_limit": "Over the 6 cells of amorphous Si₄₄Al₂₇B₂₁P₈ oxide, 3 of the 45 B atoms have only two neighbours. The learned potential's fast quench often leaves such atoms, so boron's coordination here, and the properties that depend on it, needn't be a real glass's."}, "run_times": ["melt and quench on the learned potential PET-MAD-S 1.6 (with VASP's single points, to correct its pressure), 6 runs (98 to 101 atoms): 3,037 to 4,593 s each on 4 vCPUs (Intel Xeon).", "r²SCAN+rVV10 relaxation in VASP, 6 runs (98 to 101 atoms): 201 to 976 s each on 16 vCPUs (AMD EPYC, Intel Xeon).", "r²SCAN response to a field in VASP, 4 runs (98 to 101 atoms): 621 to 1,449 s each on 16 vCPUs (AMD EPYC, Intel Xeon).", "r²SCAN response to a field in VASP (again, by damped steps, as the Born charges had missed their sum rule) (101 atoms): 2,565 s on 16 vCPUs (AMD EPYC).", "r²SCAN+rVV10 force constants in VASP, 4 runs (98 to 101 atoms): 587 to 829 s each on 16 vCPUs (AMD EPYC, Intel Xeon).", "r²SCAN+rVV10 elastic constants in VASP, 6 runs (98 to 101 atoms): 579 to 1,985 s each on 16 vCPUs (AMD EPYC, Intel Xeon).", "HSE06 levels in VASP, 4 runs (98 to 101 atoms): 108 to 122 s each on 16 vCPUs (AMD EPYC).", "r²SCAN optical spectrum in VASP, 4 runs (98 to 101 atoms): 397 to 816 s each on 16 vCPUs (AMD EPYC, Intel Xeon)."]}